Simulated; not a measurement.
{"what": "The least recoil energy that knocks Mg off a surface, as in sputtering and in the ion step of plasma atomic layer etching", "surface": "bare MgO(100), then modified (O replaced by 2 Cl: 1 in the cell, or 0.7 per nm²)", "kick": "It's given to the Mg atom, along the outward normal.", "series": "Other records change the material, its ending, the modifier, its coverage, the kicked atoms or the angle.", "method": "Born–Oppenheimer molecular dynamics in plane-wave PAW DFT, with r²SCAN in VASP, a cutoff of 400 eV and no dipole correction. It has Γ alone, Gaussian smearing of 0.08 eV, whose free energy it follows, and the PAW files Cl, Mg and O.", "search": "The kicked atoms are given one common velocity, and the rest start still, at 0 K. Velocity Verlet moves them on VASP's forces, with no thermostat and a time step that keeps each move under about 0.1 Å. As bonds stretch, the electrons are solved again from spin-polarised starts, and a lower state is taken. A trial near the threshold then goes back to about where that state became the lower. The energy that it still gains is added to the outward motion of the kicked atoms and their ligands. A trial ends once the leading atom has turned back, or has come clear, with whatever it carries, by 2.5 Å more than the covalent radii's sum and at least 4 Å, or by 0.8 Å less once it's over the whole slab and pulled by under 0.2 eV/Å. One that does neither in 1.6 ps or 700 steps, or that nears the slab's next image, counts as not leaving. One that is clear counts as leaving if it has energy to spare. That is its kinetic energy along the normal, less the binding that remains and the numerical drift of the total energy, of which a hot molecule, or one with atoms that weren't kicked, is charged only its rise's share. The binding comes from the slab and the fragment calculated apart, each neutral and as it stands. Kicks are tried until one that takes it off and one that doesn't lie within 6%. That assumes that a stronger kick never does less, which can fail where the atom runs into others or can take them with it. Where that seemed likely, a weaker kick was tried too.", "limits": "This is one site and one direction, and counts only the first flight. What leaves is taken to be neutral, and the electrons stay in their lowest state that was found. Their total spin is free to change, which a real flight may be too quick for, and would then cost more. There are no vibrations, which would spread the threshold, and no spin–orbit coupling, which would lower it for a heavy open-shell atom. It isn't the ion energy at which sputtering begins, since an ion passes on only part of its energy, and that has to be turned outwards.", "check_against_measurements": "Three thresholds in r²SCAN were checked against electron-beam damage. A threshold's largest part is the energy to free an atom, which was checked by 24 elements' cohesive energies, without zero-point or spin–orbit terms. In r²SCAN those are a mean of 0.36 eV (6%) off, and the differences between elements 0.51 eV (25%), of which 94% have the right sign. The three thresholds meet the marks that were set beforehand, and those differences miss theirs, of 20%. Neither check has a surface of this sort, so it's unchecked.", "slab": "Mg₄₈Cl₂O₄₇, over 141 Å². The slab was cut from the bulk crystal, with 3 planes, of which the lowest is held. Its back is bare and relaxed. The modified layer is the lowest, in r²SCAN+rVV10 in our DFT code, of those that learned potentials proposed after 6,086 trial structures. A plasma leaves a layer that is less ordered, and often thicker. Its lattice is r²SCAN+rVV10's, from our DFT code. Its free atoms were relaxed in r²SCAN in VASP, to a largest force of 0.04 eV/Å.", "threshold_in_r²SCAN": {"eV": 12.2, "between_eV": [12.0, 12.66], "found": "where the spare energy vanishes, by interpolation", "the_Mg_leaves_just_above_it_as": "Mg", "ratio_to_the_frozen_removal_energy": 1.17}, "the_kicked_atoms": {"about": "In r²SCAN, before the kick. Bonds are judged by distance, up to 1.25 times the covalent radii's sum, but none is counted between a compound's cations, and only one for an H on a non-metal. Bader's charges scatter by about 0.1 e between like atoms.", "kicked_mass_Da": 24.3, "depth_of_the_Mg_under_the_highest_atom_Å": 2.45, "bonds_to_the_rest_Å": {"Mg–O": [1.97, 2.08, 2.09, 2.11], "Mg–Cl": [2.55]}, "in_the_way": "Going straight, a kicked Mg would pass 2.27 Å from Cl 96. They're 2.55 Å apart at rest, and their covalent radii sum to 2.43.", "Bader_charges_e": {"the_kicked_Mg": 1.67, "mean_of_the_atoms_that_hold_it": {"Cl": -0.89, "O": -1.67}}, "the_slab's_gap_on_these_k_points_eV": 3.77}, "frozen_removal_energy": {"about": "The energy to take the kicked atoms far away with every atom frozen, theirs and the slab's, as single points on the r²SCAN structure. The slab and the free atoms are each neutral, and each the lowest that a few starting spins led to. The other methods start from r²SCAN's electronic states, and only rVV10 has long-range dispersion. Nothing relaxes, so it's more than a desorption energy.", "eV": {"r²SCAN": 10.42, "r²SCAN+rVV10": 10.56, "PBEsol": 9.91, "RPBE": 8.8, "HSE06": 10.59}, "the_methods": "agree that it costs energy", "spread_eV": 1.79, "spread_%_of_r²SCAN's": 17.2, "moments_in_r²SCAN_μB": {"free Mg": 0, "the slab that is left": 2.0}}, "trials_in_r²SCAN": [{"kick_eV": 12.0, "outcome": "Mg comes clear, but would fall back", "after_fs": 129, "steps_calculated": 72, "highest_rise_Å": 4.95, "kinetic_energy_along_the_normal_eV": 0.24, "binding_that_remains_eV": 0.36, "spare_eV": -0.22, "gained_by_changes_of_spin_state_eV": 0.04, "drift_of_the_total_energy_%_of_the_kick": 0.8}, {"kick_eV": 12.66, "outcome": "Mg leaves", "after_fs": 96, "steps_calculated": 56, "highest_rise_Å": 4.95, "kinetic_energy_along_the_normal_eV": 1.09, "binding_that_remains_eV": 0.36, "spare_eV": 0.61, "gained_by_changes_of_spin_state_eV": 0.01, "drift_of_the_total_energy_%_of_the_kick": 0.9}, {"kick_eV": 14.89, "outcome": "Mg leaves", "after_fs": 70, "steps_calculated": 56, "highest_rise_Å": 4.99, "kinetic_energy_along_the_normal_eV": 3.45, "binding_that_remains_eV": 0.33, "spare_eV": 3.08, "gained_by_changes_of_spin_state_eV": 0.03, "drift_of_the_total_energy_%_of_the_kick": 0.3}], "the_slowest_flight_that_left": {"about": "In r²SCAN, after the kick of 12.66 eV. The rise, the kinetic energy and the pull are along the normal, for the centre of mass of the kicked atoms with any ligands that hung on them, less any that have broken away. Their moment is that within the PAW spheres, which hold only part of it.", "columns": ["fs", "rise_Å", "kinetic_energy_eV", "the_cell's_potential_energy_eV", "pull_back_eV_per_Å", "moment_μB"], "rows": [[5.43, 0.54, 11.87, 0.8, 2.54, 0.0], [11.16, 1.08, 10.11, 2.42, 3.92, 0.0], [16.38, 1.52, 8.23, 3.96, 4.45, 0.0], [23.49, 2.05, 5.84, 5.89, 4.45, 0.0], [32.1, 2.58, 3.84, 7.84, 2.8, 0.13], [40.68, 3.01, 2.87, 8.99, 1.76, 0.2], [52.71, 3.54, 2.05, 9.61, 1.36, 0.21], [67.03, 4.07, 1.44, 10.33, 0.8, 0.16], [80.79, 4.51, 1.2, 10.75, 0.35, 0.11]], "hardest_pull_eV_per_Å": 4.54, "at_a_rise_of_Å": 1.79, "as_Mg_comes_clear": {"angle_from_the_normal_deg": 7, "kinetic_energy_of_its_sideways_motion_eV": 0.02, "kinetic_energy_of_the_slab_eV": 0.78, "largest_move_of_an_atom_of_the_slab_Å": 0.58}}, "least_energy_of_a_particle_that_could_give_the_kick": {"about": "By the kinematics of one elastic head-on collision, from the r²SCAN threshold. They hold only for one direct hit from behind the atom, as by an electron that has crossed a thin foil, and aren't thresholds for a plasma's ions.", "an_ion_eV": {"He": 25.1, "Ne": 12.3, "Ar": 12.9, "Kr": 17.5, "Xe": 23.1}, "an_electron_keV": 121.0}, "tests_of_the_method": {"The frozen removal energy in r²SCAN on a shifted 2×2 mesh": {"eV": 10.49, "difference_eV": 0.07, "difference_%": 0.7}}, "structure": {"about": "In Å, with atoms counted from 0.", "cell": [[11.866, 0.0, 0.0], [0.0, 11.866, 0.0], [0.0, 0.0, 20.7]], "symbols": ["Mg", "Mg", "Mg", "Mg", "Mg", "Mg", "Mg", "Mg", "Mg", "Mg", "Mg", "Mg", "Mg", "Mg", "Mg", "Mg", "O", "O", "O", "O", "O", "O", "O", "O", "O", "O", "O", "O", "O", "O", "O", "O", "Mg", "Mg", "Mg", "Mg", "Mg", "Mg", "Mg", "Mg", "Mg", "Mg", "Mg", "Mg", "Mg", "Mg", "Mg", "Mg", "O", "O", "O", "O", "O", "O", "O", "O", "O", "O", "O", "O", "O", "O", "O", "O", "Mg", "Mg", "Mg", "Mg", "Mg", "Mg", "Mg", "Mg", "Mg", "Mg", "Mg", "Mg", "Mg", "Mg", "Mg", "Mg", "O", "O", "O", "O", "O", "O", "O", "O", "O", "O", "O", "O", "O", "O", "O", "Cl", "Cl"], "positions": [[11.847, 11.859, 2.04], [11.847, 2.96, 2.04], [11.847, 5.926, 2.04], [11.847, 8.892, 2.04], [2.948, 11.859, 2.04], [2.948, 2.96, 2.04], [2.948, 5.926, 2.04], [2.948, 8.892, 2.04], [5.915, 11.859, 2.04], [5.915, 2.96, 2.04], [5.915, 5.926, 2.04], [5.915, 8.892, 2.04], [8.881, 11.859, 2.04], [8.881, 2.96, 2.04], [8.881, 5.926, 2.04], [8.881, 8.892, 2.04], [1.464, 1.476, 2.0], [1.464, 4.442, 2.0], [1.464, 7.408, 2.0], [1.464, 10.375, 2.0], [4.431, 1.476, 2.0], [4.431, 4.442, 2.0], [4.431, 7.408, 2.0], [4.431, 10.375, 2.0], [7.397, 1.476, 2.0], [7.397, 4.442, 2.0], [7.397, 7.408, 2.0], [7.397, 10.375, 2.0], [10.364, 1.476, 2.0], [10.364, 4.442, 2.0], [10.364, 7.408, 2.0], [10.364, 10.375, 2.0], [1.471, 1.479, 4.142], [1.479, 4.458, 4.116], [1.471, 7.403, 4.12], [1.485, 10.36, 4.111], [4.455, 1.494, 4.13], [4.454, 4.435, 4.134], [4.434, 7.404, 4.109], [4.436, 10.375, 4.116], [7.399, 1.509, 4.154], [7.389, 4.428, 4.121], [7.389, 7.4, 4.112], [7.38, 10.365, 4.108], [10.339, 1.493, 3.996], [10.328, 4.422, 4.168], [10.362, 7.402, 4.106], [10.362, 10.372, 4.133], [11.819, 11.889, 4.177], [11.818, 2.929, 4.186], [11.846, 5.915, 4.13], [11.852, 8.898, 4.121], [2.939, 11.857, 4.125], [2.936, 2.961, 4.126], [2.945, 5.929, 4.119], [2.948, 8.891, 4.116], [5.915, 11.85, 4.116], [5.911, 2.959, 4.12], [5.902, 5.941, 4.103], [5.911, 8.893, 4.112], [8.921, 11.87, 4.158], [8.912, 2.931, 4.133], [8.894, 5.935, 4.109], [8.883, 8.899, 4.117], [11.978, 11.73, 6.236], [11.956, 3.087, 6.25], [11.842, 5.949, 6.206], [11.849, 8.86, 6.194], [2.987, 11.859, 6.201], [2.985, 2.966, 6.203], [2.963, 5.932, 6.204], [2.964, 8.881, 6.199], [5.901, 11.87, 6.201], [5.905, 2.977, 6.422], [5.91, 5.932, 6.198], [5.907, 8.882, 6.196], [8.748, 11.736, 6.225], [8.62, 3.105, 6.594], [8.862, 5.948, 6.182], [8.87, 8.862, 6.191], [1.49, 4.473, 6.249], [1.463, 7.409, 6.241], [1.499, 10.34, 6.245], [4.424, 1.472, 6.246], [4.429, 7.415, 6.235], [7.432, 1.418, 6.169], [7.372, 4.543, 6.125], [7.397, 7.426, 6.227], [7.37, 10.332, 6.234], [10.364, 7.412, 6.232], [10.369, 10.384, 6.237], [4.433, 10.375, 6.235], [1.451, 13.339, 6.244], [4.418, 4.452, 6.243], [10.355, 4.426, 6.286], [7.105, 3.057, 8.696], [10.399, 1.438, 7.411]], "held_atoms": [0, 1, 2, 3, 4, 5, 6, 7, 8, 9, 10, 11, 12, 13, 14, 15, 16, 17, 18, 19, 20, 21, 22, 23, 24, 25, 26, 27, 28, 29, 30, 31], "kicked_atoms": [65], "direction_of_the_kick": [0, 0, 1], "moves_of_over_0.2_Å_by_the_end_of_the_trial_at_12.66_eV": {"Mg 64": [0.04, 0.05, 0.22], "Mg 65": [0.2, 0.43, 4.95], "Mg 66": [-0.06, -0.14, 0.33], "Mg 69": [-0.23, -0.09, 0.32], "Mg 78": [-0.12, 0.15, 0.08], "O 80": [0.17, 0.08, 0.55], "O 92": [0.16, -0.21, 0.02], "O 94": [-0.23, 0.15, 0.07], "Cl 96": [0.0, -0.05, 0.43]}}, "run_times": ["r²SCAN relaxation in VASP (97 atoms): 360 s on 16 vCPUs (AMD EPYC).", "single point in VASP (r²SCAN), 7 runs (96 to 97 atoms): 67 to 2,940 s each on 16 vCPUs (AMD EPYC, Intel Xeon).", "single points of a free atom or molecule in VASP, in several spin states (r²SCAN) (1 atoms): 22 s on 16 vCPUs (AMD EPYC).", "a leg of a r²SCAN trajectory in VASP, 10 runs (97 atoms): 1,159 to 5,067 s each on 16 vCPUs (AMD EPYC, Intel Xeon).", "single points in VASP (r²SCAN, r²SCAN+rVV10, PBEsol, RPBE), 2 runs (96 to 97 atoms): 193 to 528 s each on 16 vCPUs (AMD EPYC, Intel Xeon).", "single points of a free atom or molecule in VASP, in several spin states (r²SCAN, r²SCAN+rVV10, PBEsol, RPBE) (1 atoms): 121 s on 16 vCPUs (Intel Xeon).", "r²SCAN single point in VASP, with Bader's charges by critic2 (97 atoms): 132 s on 16 vCPUs (AMD EPYC).", "single points in VASP (r²SCAN, HSE06), 2 runs (96 to 97 atoms): 292 to 970 s each on 16 vCPUs (AMD EPYC, Intel Xeon).", "single points of a free atom or molecule in VASP, in several spin states (r²SCAN, HSE06) (1 atoms): 31 s on 16 vCPUs (AMD EPYC)."]}